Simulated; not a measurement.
{"formula": "Tm2CdGe2", "space_group": "P4/mbm", "property": "Bader charges", "method": {"name": "r²SCAN, with Bader's analysis of the density", "program": "our DFT code", "known_error": "In our tests on ten compounds of lanthanides with 4f in the core, our DFT code's charge on the lanthanide was 0.03 to 0.08 e higher than VASP's, and no other element's differed by more."}, "notes": ["A Bader charge is not an oxidation state: in a salt it's usually smaller, and in an alloy it also counts how the atoms share the space.", "Our own script averages the atoms' charges, and gives any maximum of the density on a bond between two like atoms of a non-metal or metalloid to those atoms.", "Electrons between the atoms, as in an electride, count as an atom's unless the density has a maximum there.", "The remaining notes are on the crystal's structure and ground state.", "Tm is calculated as trivalent, with its 4f electrons held in the core, so their moment and levels are left out. Its PAW file is pslibrary's, regenerated with an added f projector that was set by agreement with VASP."], "structure": {"cell": {"a": 7.195, "c": 4.122}, "sites": [["Tm", "4g", 0.178, 0.678, 0], ["Cd", "2b", 0, 0, 0.5], ["Ge", "4h", 0.3779, 0.8779, 0.5]], "relaxed_in": "r²SCAN", "starting_structure": "a calculated one from the Materials Project"}, "values": {"mean_charges_e": {"Tm": 1.51, "Cd": -0.38, "Ge": -1.32}, "mean_basin_volumes_Å3": {"Tm": 16.6, "Cd": 24.5, "Ge": 24.5}}, "ground_state": {"method": "r²SCAN", "program": "our DFT code", "energy_above_hull_meV_per_atom": 0, "magnetic_order_without_4f_moments": "none"}, "run_times": {"this_property": ["Our DFT code, r²SCAN single point with Bader charges (10 atoms, 400 k-points): 32 s on 4 vCPUs (AMD EPYC)."]}}